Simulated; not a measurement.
{"formula": "MgFe2O4", "space_group": "Imma", "property": "permittivity and refractive index", "units": {}, "notes": ["The starting structure is a guess, made by putting its elements into the structure of NiFe2O4 from the Materials Project, with 14 atoms in the primitive cell.", "The real crystal is a cubic spinel that is mostly inverse, with Mg and Fe mixed on the octahedral sites. This is an ordered model of the wholly inverse one, in Imma, whose a and b axes lie at 45° to the cube's.", "The ground states with a U are in r²SCAN+U (U = 2.5 eV on Fe) and PBE+U (U = 3.5 eV on Fe).", "Each ground state has the lowest of a few collinear magnetic orders, which needn't be the real crystal's.", "A method without structure_from relaxed the crystal itself. Its time sums all of its runs on this crystal, with any search of magnetic orders. A method with structure_from starts from that ground state, whose runs its time leaves out, and so does one with relaxed_again_from, which then relaxes the crystal by its own method. Runs on elements and free atoms, which many crystals share, are mostly left out too. Machines differ, so like runs' times can differ severalfold. K-points are counted before symmetry."], "calculated": {"meta-GGAs": [{"method": "r²SCAN+D3, with HSE06's ε∞", "program": "dft", "structure_from": "r²SCAN+D3", "calculation": "the dielectric response", "magnetic_order_of_its_ground_state": "ferrimagnetic", "caution": "Some of these results are doubtful; see the notes after them.", "values": {"static permittivity": 15.7}, "details": {"static permittivity": "a mean over directions, with 21.3 along a, 12 along b and 13.8 along c of the calculated Imma cell"}, "vCPU_hours": 16, "longest_run": "HSE06 DFPT permittivity and Born charges with their ground state (14 atoms, 4×4×4 k-mesh, spin-polarised): 8.5 min on 32 vCPUs (AMD EPYC)", "time_is_shared_with": ["HSE06"], "notes_on_the_results": {"notes": ["D3's coefficients change steeply with this crystal's size, which may have given it a false cell, energy, modulus or magnetic order."]}}, {"method": "r²SCAN+D4, with HSE06's ε∞", "program": "dft", "structure_from": "r²SCAN+D4", "calculation": "the dielectric response", "magnetic_order_of_its_ground_state": "ferrimagnetic", "values": {"static permittivity": 15.9}, "details": {"static permittivity": "a mean over directions, with 21.7 along a, 12.1 along b and 13.9 along c of the calculated Imma cell"}, "vCPU_hours": 17, "longest_run": "HSE06 DFPT permittivity and Born charges with their ground state (14 atoms, 4×4×4 k-mesh, spin-polarised): 13 min on 32 vCPUs (AMD EPYC)", "time_is_shared_with": ["HSE06"]}, {"method": "r²SCAN+rVV10, with HSE06's ε∞", "program": "dft", "structure_from": "r²SCAN+rVV10", "calculation": "the dielectric response", "magnetic_order_of_its_ground_state": "ferrimagnetic", "values": {"static permittivity": 15.7}, "details": {"static permittivity": "a mean over directions, with 21.2 along a, 12 along b and 13.8 along c of the calculated Imma cell"}, "vCPU_hours": 21, "longest_run": "r²SCAN+rVV10 finite-difference Γ-point phonons with their ground state (14 atoms, 144 k-points, spin-polarised): 28 min on 16 vCPUs (Intel Xeon)", "time_is_shared_with": ["HSE06"]}, {"method": "r²SCAN, with HSE06's ε∞", "program": "dft", "structure_from": "r²SCAN", "calculation": "the dielectric response", "magnetic_order_of_its_ground_state": "ferrimagnetic", "values": {"static permittivity": 16.2}, "details": {"static permittivity": "a mean over directions, with 22.2 along a, 12.3 along b and 14.1 along c of the calculated Imma cell"}, "vCPU_hours": 18, "longest_run": "HSE06 DFPT permittivity and Born charges with their ground state (14 atoms, 4×4×4 k-mesh, spin-polarised): 12 min on 32 vCPUs (AMD EPYC)", "time_is_shared_with": ["HSE06"]}], "functionals with a Hubbard U": [{"method": "PBE+U", "program": "dft", "structure_from": "PBE+U", "calculation": "the dielectric response", "magnetic_order_of_its_ground_state": "ferrimagnetic", "qualified_as": {"refractive index": "of the electrons alone, at long wavelengths", "birefringence": "of the electrons alone, at long wavelengths; in size"}, "values": {"static permittivity": 16.7, "electronic permittivity": 6.01, "refractive index": 2.45, "birefringence": 0.105}, "details": {"static permittivity": "a mean over directions, with 20.3 along a, 14.2 along b and 15.8 along c of the calculated Imma cell", "electronic permittivity": "a mean over directions, with 5.73 along a, 6.06 along b and 6.25 along c of the calculated Imma cell", "refractive index": "a mean over directions, with 2.39 along a, 2.46 along b and 2.5 along c of the calculated Imma cell"}, "vCPU_hours": 2.4, "longest_run": "PBE+U DFPT Γ-point phonons, permittivity and Born charges with their ground state (14 atoms, 5×5×5 k-mesh, 6×6×6 k-mesh for the field's response in a reduced basis, spin-polarised): 9.1 min on 16 vCPUs (Intel Xeon)"}, {"method": "r²SCAN+U, with HSE06's ε∞", "program": "dft", "structure_from": "r²SCAN+U", "calculation": "the dielectric response", "magnetic_order_of_its_ground_state": "ferrimagnetic", "values": {"static permittivity": 13.4}, "details": {"static permittivity": "a mean over directions, with 15.6 along a, 11.7 along b and 12.8 along c of the calculated Imma cell"}, "vCPU_hours": 15, "longest_run": "HSE06 DFPT permittivity and Born charges with their ground state (14 atoms, 3×3×3 k-mesh, 6×6×6 k-mesh for the field's response in a reduced basis, 2×2×2 k-mesh for the exact exchange in that response, spin-polarised): 37 min on 16 vCPUs (Intel Xeon)", "time_is_shared_with": ["HSE06"]}], "hybrid functionals": [{"method": "B3LYP", "program": "dft", "structure_from": "B3LYP", "calculation": "the dielectric response", "magnetic_order_of_its_ground_state": "ferrimagnetic", "qualified_as": {"refractive index": "of the electrons alone, at long wavelengths", "birefringence": "of the electrons alone, at long wavelengths; in size"}, "values": {"static permittivity": 17.1, "electronic permittivity": 5.08, "refractive index": 2.25, "birefringence": 0.0882}, "details": {"static permittivity": "a mean over directions, with 22.3 along a, 13.5 along b and 15.3 along c of the calculated Imma cell", "electronic permittivity": "a mean over directions, with 4.86 along a, 5.12 along b and 5.26 along c of the calculated Imma cell", "refractive index": "a mean over directions, with 2.2 along a, 2.26 along b and 2.29 along c of the calculated Imma cell"}, "vCPU_hours": 6.4, "longest_run": "B3LYP DFPT Γ-point phonons with their ground state (14 atoms, 3×3×3 k-mesh, spin-polarised): 11 min on 16 vCPUs (AMD EPYC)"}, {"method": "HSE06", "program": "dft", "structure_from": "r²SCAN+U", "calculation": "the dielectric response", "magnetic_order_of_its_ground_state": "ferrimagnetic", "qualified_as": {"electronic permittivity": "on the structure from r²SCAN+U", "refractive index": "on the structure from r²SCAN+U, of the electrons alone, at long wavelengths", "birefringence": "on the structure from r²SCAN+U, of the electrons alone, at long wavelengths; in size"}, "values": {"electronic permittivity": 4.67, "refractive index": 2.16, "birefringence": 0.0628}, "details": {"electronic permittivity": "a mean over directions, with 4.54 along a, 4.68 along b and 4.81 along c of the calculated Imma cell", "refractive index": "a mean over directions, with 2.13 along a, 2.16 along b and 2.19 along c of the calculated Imma cell"}, "vCPU_hours": 10, "longest_run": "HSE06 DFPT permittivity and Born charges with their ground state (14 atoms, 3×3×3 k-mesh, 6×6×6 k-mesh for the field's response in a reduced basis, 2×2×2 k-mesh for the exact exchange in that response, spin-polarised): 37 min on 16 vCPUs (Intel Xeon)", "time_is_shared_with": ["r²SCAN+U, with HSE06's ε∞"]}, {"method": "HSE06", "program": "dft", "structure_from": "HSE06", "calculation": "the dielectric response", "magnetic_order_of_its_ground_state": "ferrimagnetic", "qualified_as": {"refractive index": "of the electrons alone, at long wavelengths", "birefringence": "of the electrons alone, at long wavelengths; in size"}, "values": {"static permittivity": 14.4, "electronic permittivity": 4.67, "refractive index": 2.16, "birefringence": 0.0646}, "details": {"static permittivity": "a mean over directions, with 17.4 along a, 12.3 along b and 13.5 along c of the calculated Imma cell", "electronic permittivity": "a mean over directions, with 4.53 along a, 4.68 along b and 4.81 along c of the calculated Imma cell", "refractive index": "a mean over directions, with 2.13 along a, 2.16 along b and 2.19 along c of the calculated Imma cell"}, "vCPU_hours": 6.6, "longest_run": "HSE06 DFPT Γ-point phonons with their ground state (14 atoms, 3×3×3 k-mesh, spin-polarised): 11 min on 16 vCPUs (AMD EPYC)"}, {"method": "HSE06", "program": "dft", "structure_from": "r²SCAN", "calculation": "the dielectric response", "magnetic_order_of_its_ground_state": "ferrimagnetic", "qualified_as": {"electronic permittivity": "on the structure from r²SCAN", "refractive index": "on the structure from r²SCAN, of the electrons alone, at long wavelengths", "birefringence": "on the structure from r²SCAN, of the electrons alone, at long wavelengths; in size"}, "values": {"electronic permittivity": 4.69, "refractive index": 2.17, "birefringence": 0.0732}, "details": {"electronic permittivity": "a mean over directions, with 4.51 along a, 4.72 along b and 4.83 along c of the calculated Imma cell", "refractive index": "a mean over directions, with 2.12 along a, 2.17 along b and 2.2 along c of the calculated Imma cell"}, "vCPU_hours": 6.5, "longest_run": "HSE06 DFPT permittivity and Born charges with their ground state (14 atoms, 4×4×4 k-mesh, spin-polarised): 12 min on 32 vCPUs (AMD EPYC)", "time_is_shared_with": ["r²SCAN, with HSE06's ε∞"]}, {"method": "HSE06", "program": "dft", "structure_from": "r²SCAN+rVV10", "calculation": "the dielectric response", "magnetic_order_of_its_ground_state": "ferrimagnetic", "qualified_as": {"electronic permittivity": "on the structure from r²SCAN+rVV10", "refractive index": "on the structure from r²SCAN+rVV10, of the electrons alone, at long wavelengths", "birefringence": "on the structure from r²SCAN+rVV10, of the electrons alone, at long wavelengths; in size"}, "values": {"electronic permittivity": 4.69, "refractive index": 2.17, "birefringence": 0.0745}, "details": {"electronic permittivity": "a mean over directions, with 4.51 along a, 4.72 along b and 4.84 along c of the calculated Imma cell", "refractive index": "a mean over directions, with 2.12 along a, 2.17 along b and 2.2 along c of the calculated Imma cell"}, "vCPU_hours": 4.0, "longest_run": "HSE06 DFPT permittivity and Born charges with their ground state (14 atoms, 4×4×4 k-mesh, spin-polarised): 6.8 min on 32 vCPUs (AMD EPYC)", "time_is_shared_with": ["r²SCAN+rVV10, with HSE06's ε∞"]}, {"method": "HSE06", "program": "dft", "structure_from": "r²SCAN+D3", "calculation": "the dielectric response", "magnetic_order_of_its_ground_state": "ferrimagnetic", "qualified_as": {"electronic permittivity": "on the structure from r²SCAN+D3", "refractive index": "on the structure from r²SCAN+D3, of the electrons alone, at long wavelengths", "birefringence": "on the structure from r²SCAN+D3, of the electrons alone, at long wavelengths; in size"}, "caution": "Some of these results are doubtful; see the notes after them.", "values": {"electronic permittivity": 4.69, "refractive index": 2.17, "birefringence": 0.0745}, "details": {"electronic permittivity": "a mean over directions, with 4.51 along a, 4.72 along b and 4.84 along c of the calculated Imma cell", "refractive index": "a mean over directions, with 2.12 along a, 2.17 along b and 2.2 along c of the calculated Imma cell"}, "vCPU_hours": 4.7, "longest_run": "HSE06 DFPT permittivity and Born charges with their ground state (14 atoms, 4×4×4 k-mesh, spin-polarised): 8.5 min on 32 vCPUs (AMD EPYC)", "time_is_shared_with": ["r²SCAN+D3, with HSE06's ε∞"], "notes_on_the_results": {"notes": ["D3's coefficients change steeply with this crystal's size, which may have given it a false cell, energy, modulus or magnetic order."]}}, {"method": "HSE06", "program": "dft", "structure_from": "r²SCAN+D4", "calculation": "the dielectric response", "magnetic_order_of_its_ground_state": "ferrimagnetic", "qualified_as": {"electronic permittivity": "on the structure from r²SCAN+D4", "refractive index": "on the structure from r²SCAN+D4, of the electrons alone, at long wavelengths", "birefringence": "on the structure from r²SCAN+D4, of the electrons alone, at long wavelengths; in size"}, "values": {"electronic permittivity": 4.69, "refractive index": 2.17, "birefringence": 0.0742}, "details": {"electronic permittivity": "a mean over directions, with 4.51 along a, 4.72 along b and 4.84 along c of the calculated Imma cell", "refractive index": "a mean over directions, with 2.12 along a, 2.17 along b and 2.2 along c of the calculated Imma cell"}, "vCPU_hours": 6.8, "longest_run": "HSE06 DFPT permittivity and Born charges with their ground state (14 atoms, 4×4×4 k-mesh, spin-polarised): 13 min on 32 vCPUs (AMD EPYC)", "time_is_shared_with": ["r²SCAN+D4, with HSE06's ε∞"]}, {"method": "HSE06+D3", "program": "dft", "structure_from": "HSE06+D3", "calculation": "the dielectric response", "magnetic_order_of_its_ground_state": "ferrimagnetic", "qualified_as": {"refractive index": "of the electrons alone, at long wavelengths", "birefringence": "of the electrons alone, at long wavelengths; in size"}, "caution": "Some of these results are doubtful; see the notes after them.", "values": {"static permittivity": 13.6, "electronic permittivity": 4.68, "refractive index": 2.16, "birefringence": 0.0674}, "details": {"static permittivity": "a mean over directions, with 16.2 along a, 11.8 along b and 12.9 along c of the calculated Imma cell", "electronic permittivity": "a mean over directions, with 4.53 along a, 4.69 along b and 4.82 along c of the calculated Imma cell", "refractive index": "a mean over directions, with 2.13 along a, 2.17 along b and 2.2 along c of the calculated Imma cell"}, "vCPU_hours": 11, "longest_run": "HSE06+D3 DFPT Γ-point phonons with their ground state (14 atoms, 3×3×3 k-mesh, spin-polarised): 19 min on 16 vCPUs (AMD EPYC)", "notes_on_the_results": {"notes": ["D3's coefficients change steeply with this crystal's size, which may have given it a false cell, energy, modulus or magnetic order."]}}, {"method": "HSEsol", "program": "dft", "structure_from": "HSEsol", "calculation": "the dielectric response", "magnetic_order_of_its_ground_state": "ferrimagnetic", "qualified_as": {"refractive index": "of the electrons alone, at long wavelengths", "birefringence": "of the electrons alone, at long wavelengths; in size"}, "values": {"static permittivity": 14.0, "electronic permittivity": 4.76, "refractive index": 2.18, "birefringence": 0.0737}, "details": {"static permittivity": "a mean over directions, with 16.9 along a, 12 along b and 13.2 along c of the calculated Imma cell", "electronic permittivity": "a mean over directions, with 4.59 along a, 4.78 along b and 4.91 along c of the calculated Imma cell", "refractive index": "a mean over directions, with 2.14 along a, 2.19 along b and 2.22 along c of the calculated Imma cell"}, "vCPU_hours": 9.7, "longest_run": "HSEsol DFPT Γ-point phonons with their ground state (14 atoms, 3×3×3 k-mesh, spin-polarised): 13 min on 16 vCPUs (Intel Xeon)"}, {"method": "PBE0", "program": "dft", "structure_from": "PBE0", "calculation": "the dielectric response", "magnetic_order_of_its_ground_state": "ferrimagnetic", "qualified_as": {"refractive index": "of the electrons alone, at long wavelengths", "birefringence": "of the electrons alone, at long wavelengths; in size"}, "values": {"static permittivity": 14.4, "electronic permittivity": 4.64, "refractive index": 2.15, "birefringence": 0.0637}, "details": {"static permittivity": "a mean over directions, with 17.4 along a, 12.3 along b and 13.5 along c of the calculated Imma cell", "electronic permittivity": "a mean over directions, with 4.5 along a, 4.64 along b and 4.77 along c of the calculated Imma cell", "refractive index": "a mean over directions, with 2.12 along a, 2.16 along b and 2.19 along c of the calculated Imma cell"}, "vCPU_hours": 8.7, "longest_run": "PBE0 DFPT permittivity and Born charges with their ground state (14 atoms, 4×4×4 k-mesh, spin-polarised): 11 min on 32 vCPUs (AMD EPYC)"}, {"method": "r²SCAN+U with independent particles and HSE06's gap", "program": "dft", "structure_from": "r²SCAN+U", "calculation": "an absorption spectrum", "magnetic_order_of_its_ground_state": "ferrimagnetic", "qualified_as": {"electronic permittivity": "a mean over directions"}, "values": {"electronic permittivity": 4.44}, "vCPU_hours": 3.6, "longest_run": "r²SCAN+U single point with independent-particle optics (14 atoms, 300 k-points, 56 empty bands, spin-polarised): 12 min on 16 vCPUs (Intel Xeon)", "time_is_shared_with": ["r²SCAN+U with independent particles and HSE06's gap, at 589 nm", "r²SCAN+U with independent particles and HSE06's gap, at long wavelengths"]}, {"method": "r²SCAN+U with independent particles and HSE06's gap, at 589 nm", "program": "dft", "structure_from": "r²SCAN+U", "calculation": "an absorption spectrum", "magnetic_order_of_its_ground_state": "ferrimagnetic", "qualified_as": {"refractive index": "a mean over directions", "birefringence": "in size"}, "values": {"refractive index": 2.2, "birefringence": 0.0558}, "vCPU_hours": 3.6, "longest_run": "r²SCAN+U single point with independent-particle optics (14 atoms, 300 k-points, 56 empty bands, spin-polarised): 12 min on 16 vCPUs (Intel Xeon)", "time_is_shared_with": ["r²SCAN+U with independent particles and HSE06's gap", "r²SCAN+U with independent particles and HSE06's gap, at long wavelengths"]}, {"method": "r²SCAN+U with independent particles and HSE06's gap, at long wavelengths", "program": "dft", "structure_from": "r²SCAN+U", "calculation": "an absorption spectrum", "magnetic_order_of_its_ground_state": "ferrimagnetic", "qualified_as": {"refractive index": "a mean over directions", "birefringence": "in size"}, "values": {"refractive index": 2.11, "birefringence": 0.0482}, "vCPU_hours": 3.6, "longest_run": "r²SCAN+U single point with independent-particle optics (14 atoms, 300 k-points, 56 empty bands, spin-polarised): 12 min on 16 vCPUs (Intel Xeon)", "time_is_shared_with": ["r²SCAN+U with independent particles and HSE06's gap", "r²SCAN+U with independent particles and HSE06's gap, at 589 nm"]}]}, "without_a_value": [{"methods": ["the dielectric response, on r²SCANh"], "why": "It ran, and gave no value of this that we count. Its report says: A magnet's response isn't set up here in r²SCANh."}, {"methods": ["the dielectric response, on r²SCAN0"], "why": "It ran, and gave no value of this that we count. Its report says: A magnet's response isn't set up here in r²SCAN0."}, {"methods": ["the dielectric response, on LDA"], "why": "Our set-up doesn't run it: A permittivity needs an insulator, and this crystal has no gap, or almost none. That goes by its ground state in LDA, and not by the real crystal."}, {"methods": ["the dielectric response, on PBEsol"], "why": "Our set-up doesn't run it: A permittivity needs an insulator, and this crystal has no gap, or almost none. That goes by its ground state in PBEsol, and not by the real crystal."}, {"methods": ["the dielectric response, on RPBE"], "why": "Our set-up doesn't run it: A permittivity needs an insulator, and this crystal has no gap, or almost none. That goes by its ground state in RPBE, and not by the real crystal."}, {"methods": ["the dielectric response, on revPBE"], "why": "Our set-up doesn't run it: A permittivity needs an insulator, and this crystal has no gap, or almost none. That goes by its ground state in revPBE, and not by the real crystal."}, {"methods": ["the dielectric response, on BLYP"], "why": "Our set-up doesn't run it: A permittivity needs an insulator, and this crystal has no gap, or almost none. That goes by its ground state in BLYP, and not by the real crystal."}, {"methods": ["the dielectric response, on revPBE+D3"], "why": "Our set-up doesn't run it: A permittivity needs an insulator, and this crystal has no gap, or almost none. That goes by its ground state in revPBE+D3, and not by the real crystal."}, {"methods": ["the dielectric response, on PBE"], "why": "Our set-up doesn't run it: A permittivity needs an insulator, and this crystal has no gap, or almost none. That goes by its ground state in PBE, and not by the real crystal."}, {"methods": ["the dielectric response, on PBE+D3"], "why": "Our set-up doesn't run it: A permittivity needs an insulator, and this crystal has no gap, or almost none. That goes by its ground state in PBE+D3, and not by the real crystal."}]}